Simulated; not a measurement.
{"formula": "Sr2YFeO5", "space_group": "Cmc2_1", "property": "magnetic ground state among collinear orders", "method": {"name": "r²SCAN+U (U = 2.5 eV on Fe)", "program": "dft", "known_error": "On oxides and halides with a U in our tests, it told rightly whether a magnet has a net moment or is an antiferromagnet in 158 of 184, missed measured ordered moments by 0.3 μB on average, and gave an order to 10 of 11 that really have none. Its competing phases and elements may have used one too. Put on one zero, their energies agreed within 0.13 meV per atom in nine of ten, but about one magnetic run in fifty ended in another state."}, "notes": ["The moments are spins alone, and a site's is that within a sphere whose radius is about 0.4 of its atom's shortest bond.", "A label such as O4 counts that element's sites, in the structure's order.", "In our tests on oxides, the gap in r²SCAN with a U missed measured ones by 0.5 eV on average, and was about as often too wide as too narrow."], "caution": "Some of these results are doubtful; see the notes after them.", "structure": {"cell": {"a": 3.4, "b": 14.204, "c": 10.716}, "sites": [["Sr", "4a", 0, 0.1167, 0], ["Sr", "4a", 0, 0.1332, 0.4207], ["Y", "4a", 0, 0.2146, 0.7026], ["Fe", "4a", 0, 0.4947, 0.2358], ["O", "4a", 0, 0.0491, 0.6752], ["O", "4a", 0, 0.2881, 0.0621], ["O", "4a", 0, 0.3, 0.3394], ["O", "4a", 0, 0.3741, 0.6964], ["O", "4a", 0, 0.4979, 0.9098]], "relaxed_in": "r²SCAN+U (U = 2.5 eV on Fe)", "starting_structure": "a calculated one from the Alexandria database"}, "values": {"magnetic_order": "antiferromagnetic", "kind_of_order_is_decided_in_this_method": true, "net_moment_μB_per_formula_unit": 0.0, "site_moments_μB": {"Fe": [3.72, -3.72], "O4": [0.17, -0.17], "O5": [0.21, -0.21]}, "list_of_orders": [{"order": "the ground state's order (spins opposed in all of the Fe–Fe pairs at 3.41 Å, none at 5.36 Å and half at 7.30 Å)", "energy_meV_per_magnetic_atom": -82}, {"order": "spins opposed in all of the Fe–Fe pairs at 3.41 Å, half at 5.36 Å and half at 7.30 Å", "energy_meV_per_magnetic_atom": -81}, {"order": "spins opposed in all of the Fe–Fe pairs at 3.41 Å, all at 5.36 Å and half at 7.30 Å", "energy_meV_per_magnetic_atom": -81}, {"order": "spins opposed in half of the Fe–Fe pairs at 3.41 Å, none at 5.36 Å and 3/4 at 7.30 Å", "energy_meV_per_magnetic_atom": -42}, {"order": "parallel spins", "energy_meV_per_magnetic_atom": 0}]}, "ground_state": {"method": "r²SCAN+U", "program": "dft", "energy_above_hull_meV_per_atom": 47}, "notes_on_the_results": {"notes": ["By their coarse meshes of k-points, the list's energies can be several meV off.", "Spins are opposed in all of the Fe–Fe pairs at 3.40 Å. The spins form alternating (110) layers, 3.3 Å apart.", "This is the lowest state found from 11 collinear starts. The list's distances and energies, per Fe, are from rougher runs with fewer k-points, on the structure relaxed from parallel spins. With the two compared states relaxed and with the full k-points, this state lies 87 meV per Fe below parallel spins. The list leaves out further states, from −2.5 up."]}}